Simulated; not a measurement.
{"formula": "BaZnOTe", "space_group": "P6_3mc", "property": "Seebeck coefficient against doping and temperature", "of": {"carriers": "holes"}, "method": {"name": "Boltzmann equation at a constant relaxation time, on r²SCAN's bands with spin–orbit coupling and without rVV10", "program": "The DFT code and BoltzTraP2 26.3.1", "known_error": "In our only tests with gaps over 1 eV in r²SCAN, on three oxides and TiCoSb, whose gaps reach 2.2 eV, it fell short of all 14 measured coefficients, typically by a third. Our checks add no k-points between the lines that a note describes, so a value can occasionally be off by several times what they show, above all where many bands cross near an edge, as in a supercell."}, "notes": ["Each mass is that of one parabolic band with as many holes and the same conductivity or Seebeck coefficient.", "The values without an axis are for grains of all orientations side by side.", "While one sign of carrier conducts, the coefficient depends on how the relaxation time changes with energy, and not on its length. The second set of values has scattering in proportion to the density of states, which in doped crystals missed measurements by more, nearly always falling short, and sometimes had the wrong sign.", "Doping only moves the Fermi level in the static crystal's bands, which is crude at 10²¹ per cm³. Phonon drag and polarons are left out, and whether the crystal can be so doped or so heated isn't calculated.", "The remaining notes are on the crystal's structure and ground state.", "The gap of an oxide of Zn, Cd, In or tetravalent Sn in r²SCAN+rVV10 is often half the real one.", "With spin–orbit coupling a gap in r²SCAN+rVV10 is usually too narrow, so it needn't be nearer the real one than the gap without."], "caution": "Some of these results are doubtful; see the notes after them.", "values": {"net_doping_per_cm3": [1e+18, 1e+19, 1e+20, 1e+21], "seebeck_coefficient_microvolt_per_K": {"300 K": [391, 203, 72, 26], "600 K": [494, 300, 134, 52], "900 K": [562, 365, 186, 78]}, "seebeck_coefficient_with_scattering_by_density_of_states_microvolt_per_K": {"300 K": [333, 147, 20, 2], "600 K": [423, 228, 64, 6], "900 K": [481, 285, 106, 13]}, "seebeck_coefficient_by_axis_microvolt_per_K": {"a": {"300 K": [391, 203, 72, 26], "600 K": [495, 301, 135, 52], "900 K": [562, 366, 187, 78]}, "c": {"300 K": [392, 203, 57, 40], "600 K": [482, 286, 113, 66], "900 K": [544, 348, 168, null]}}, "conductivity_over_relaxation_time_1e18_per_ohm_m_s": {"300 K": [0.082, 0.78, 6.0, 28], "600 K": [0.065, 0.64, 5.3, 28], "900 K": [0.053, 0.52, 4.6, 27]}, "conductivity_over_relaxation_time_by_axis_1e18_per_ohm_m_s": {"a": {"300 K": [0.12, 1.1, 8.5, 40], "600 K": [0.093, 0.91, 7.6, 40], "900 K": [0.076, 0.75, 6.6, 39]}, "c": {"300 K": [0.012, 0.12, 0.86, 3.1], "600 K": [0.0095, 0.092, 0.7, 3.1], "900 K": [0.0071, 0.07, 0.58, null]}}, "fermi_level_below_the_valence_band_top_eV": {"300 K": [-0.05, 0.02, 0.14, 0.43], "600 K": [-0.17, -0.05, 0.11, 0.42], "900 K": [-0.32, -0.13, 0.07, 0.41]}, "conductivity_mass_in_electron_masses": {"300 K": [0.35, 0.36, 0.47, 1.0], "600 K": [0.43, 0.44, 0.53, 1.0], "900 K": [0.53, 0.54, 0.62, 1.0]}, "seebeck_mass_in_electron_masses": {"300 K": [0.45, 0.46, 0.53, 0.87], "600 K": [0.5, 0.51, 0.56, 0.88], "900 K": [0.57, 0.57, 0.61, 0.91]}, "highest_power_factor_over_relaxation_time_1e10_W_per_m_K2_s": {"300 K": 3.6, "600 K": 9.5, "900 K": 17}, "doping_at_that_power_factor_per_cm3": {"300 K": 3e+19, "600 K": 9e+19, "900 K": 1e+21}, "seebeck_coefficient_at_that_power_factor_microvolt_per_K": {"300 K": 136, "600 K": 139, "900 K": 78}, "with_a_coefficient_of_at_least_100_microvolt_per_K": {"highest_power_factor_over_relaxation_time_1e10_W_per_m_K2_s": {"900 K": 17}, "doping_at_that_power_factor_per_cm3": {"900 K": 2e+20}, "seebeck_coefficient_at_that_power_factor_microvolt_per_K": {"900 K": 141}}, "gap_of_these_bands_eV": 2.16}, "structure": {"cell": {"a": 4.306, "c": 12.624}, "sites": [["Ba", "2b", "1/3", "2/3", 0], ["Zn", "2b", "1/3", "2/3", 0.3008], ["O", "2b", "1/3", "2/3", 0.4503], ["Te", "2a", 0, 0, 0.2207]], "relaxed_in": "r²SCAN+rVV10", "starting_structure": "a calculated one from the Open Quantum Materials Database"}, "ground_state": {"method": "r²SCAN+rVV10", "program": "dft", "energy_above_hull_meV_per_atom": 48, "magnetic_order": "none"}, "notes_on_the_results": {"notes": ["The bands have a gap of 2.16 eV, against a gap of 2.41 eV without spin–orbit coupling.", "The sums count the calculated bands' states within 1.2 eV of the band edges, with BoltzTraP2's limit on the Fermi function's argument (fd._FD_XMAX) set to 60. For the second set, our script finds the mean squared velocity at each energy in bins of 0.005 meV, on up to eight randomly shifted k-meshes.", "BoltzTraP2 interpolated the bands from 294 k-points that symmetry leaves distinct, and misses further points near the edges by about 1 meV. The crystal's lattice planes lie up to 12.6 Å apart, so each k-point near a band edge was put on a line of 12 across the zone, at right angles to those planes. As a check, the sums were repeated with lines of half as many, and with a Fourier series that is smoother from one line to the next, each time with other random shifts. That changes the given tables of Seebeck coefficients and conductivities by 5% or less, with a coefficient's size taken as at least 86 μV/K and at most 500. Any that it changes by over 5%, or doesn't give, is null, as is an axis's coefficient wherever its conductivity is. So is any mass or power factor that rests on one, or itself changes by over 10%, or whose best doping isn't settled.", "The highest power factor is sought among the dopings of 10¹⁷ to 10²¹ per cm³ that give the coefficient the carriers' own sign, and leave the Fermi level within 0.5 eV of the gap. At 900 K it is still rising at one of those limits. At 900 K its coefficient is under 100 μV/K in size, so the carriers' own conduction of heat would leave a poor thermoelectric.", "The remaining notes are on the crystal's structure and ground state.", "The crystal's relaxation began in space group Cmc2_1 with 8 atoms in the primitive cell, and ended within 0.03 Å of the higher symmetry of space group P6_3mc.", "Another structure of this formula, one from Alexandria in space group P6_3mc too but with its atoms arranged differently, lies 14 meV per atom below the crystal."]}, "run_times": {"this_property": ["r²SCAN single point, 2 runs (8 atoms): 9 s (42 k-points) and 18 s (225 k-points) on 4 vCPUs (AMD EPYC).", "r²SCAN single point with band energies, 2 runs (8 atoms, 42 k-points): 10 s (bands at 4 k-points) and 23 s (bands at 78 k-points) on 4 vCPUs (AMD EPYC).", "r²SCAN+SOC single point with band energies, 4 runs (8 atoms, 42 k-points): from 9 s (bands at 48 k-points) to 33 s (bands at 15 k-points) on 16 vCPUs, summing to 1.8 min.", "r²SCAN+SOC single point with band energies (8 atoms, 42 k-points, bands at 130 k-points): 2.7 min on 4 vCPUs (Intel Xeon).", "BoltzTraP2, band interpolation and Boltzmann transport, 3 runs (8 atoms, 16 bands): from 60 s (294 irreducible k-points) to 89 s (234 irreducible k-points) on 4 vCPUs (Intel Xeon), summing to 3.8 min.", "Together these used 58 vCPU-minutes."]}}